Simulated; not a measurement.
{"formula": "Na3LaPa2Te6", "space_group": "C2/m", "property": "magnetic ground state among collinear orders", "method": {"name": "r²SCAN+rVV10", "program": "dft", "known_error": "On compounds of Ce, Yb and the actinides in our tests, it told rightly whether a magnet has a net moment or is an antiferromagnet in 29 of 41, and gave moments to 30 of 43 that have no magnetic order. Its competing phases and elements may have used any of our builds. Put on one zero, their energies agreed within 0.13 meV per atom in nine of ten, but about one magnetic run in fifty ended in another state."}, "notes": ["The moments are spins alone, and a site's is that within a sphere whose radius is about 0.4 of its atom's shortest bond.", "The values with spin–orbit coupling rest on a further run, with no atom moved and the spins started along c. All the others leave it out.", "Few compounds of Pa have been made, so a missing competing phase is likelier than usual.", "A partly filled 5f shell has several states in r²SCAN, and a calculation can end in one that is up to 0.1 eV per atom above the lowest, with another gap and another ranking of the magnetic orders. In our tests, r²SCAN's volumes for metals with moments on uranium, plutonium or americium ran from 6% too small to 15% too large.", "DFT can miss strong correlation in the 5f bands of protactinium, so the real states at the Fermi level may be quite different.", "r²SCAN+rVV10 can give a metal moments that are too large, or that the real one lacks, and can choose the wrong order."], "caution": "Some of these results are doubtful; see the notes after them.", "values": {"magnetic_order": "antiferromagnetic", "kind_of_order_is_decided_in_this_method": true, "net_moment_μB_per_formula_unit": 0.0, "site_moments_μB": {"La": [0.13, -0.13], "Pa": [1.46, -1.46]}, "with_spin_orbit": {"sizes_of_spin_moments_μB": {"Pa": 1.33}}, "without_it_on_the_same_k_points": {"sizes_of_spin_moments_μB": {"Pa": 1.46}}, "list_of_orders": [{"order": "the ground state's order (spins opposed in none of the Pa–Pa pairs at 4.39 Å, none at 4.50 Å and all at 7.94 Å)", "energy_meV_per_magnetic_atom": -4.7}, {"order": "parallel spins", "energy_meV_per_magnetic_atom": 0}, {"order": "spins opposed in none of the Pa–Pa pairs at 4.39 Å, half at 4.50 Å and none at 7.94 Å", "energy_meV_per_magnetic_atom": 14.8}, {"order": "spins opposed in none of the Pa–Pa pairs at 4.39 Å, half at 4.50 Å and all at 7.94 Å", "energy_meV_per_magnetic_atom": 15.4}, {"order": "spins opposed in all of the Pa–Pa pairs at 4.39 Å, none at 4.50 Å and none at 7.94 Å", "energy_meV_per_magnetic_atom": 25}]}, "structure": {"cell": {"a": 7.798, "b": 13.273, "c": 7.942, "beta": 108.53}, "sites": [["Na", "2a", 0, 0, 0], ["Na", "4g", 0, 0.3358, 0], ["La", "2d", 0, 0.5, 0.5], ["Pa", "4h", 0, 0.1653, 0.5], ["Te", "4i", 0.2427, 0, 0.7472], ["Te", "8j", 0.247, 0.171, 0.255]], "relaxed_in": "r²SCAN+rVV10", "starting_structure": "a calculated one from the Alexandria database"}, "ground_state": {"method": "r²SCAN+rVV10", "program": "dft", "energy_above_hull_meV_per_atom": 35}, "notes_on_the_results": {"notes": ["By their coarse meshes of k-points, the list's energies can be several meV off.", "The moments on protactinium are the spins alone, without the orbital moment, which opposes the spin and is usually as large or larger. The real moments on protactinium, and their order, may be quite different, and in many such metals they vanish.", "Spins are parallel out to 7.80 Å, and opposed in all of the Pa–Pa pairs at 7.94 Å and in all at 7.98 Å. The spins form alternating (001) layers, 7.5 Å apart.", "This is the lowest state found from 13 collinear starts. The list's distances and energies, per Pa, are from rougher runs with fewer k-points, on the structure relaxed from parallel spins. With the full k-points, and relaxed only where that promised a gain, this state lies 4.0 meV per Pa below parallel spins. Relaxing this order promised next to no gain, so its structure is the one to which the parallel start relaxed. The list leaves out further states, from +29 up.", "Spin–orbit coupling takes the ground state's density of states at the Fermi level from 0.48 to 0.64 per eV per atom. So large a change may come from a sharp peak, and is then unreliable."]}}